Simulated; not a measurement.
{"formula": "FeAsO4", "space_group": "I-4", "property": "orbital make-up of the electronic states", "method": {"name": "r²SCAN+U (U = 2.5 eV on Fe), with Löwdin's projections of the states", "program": "our DFT code", "known_error": "In our tests on eleven compounds of Cr to Ni, VASP's U, which acts on other orbitals than our DFT code's, gave the d states 1 to 9 points more of the valence edge, in one made the lowest empty state another band's, and moved the d states' centre up by up to 0.4 eV and the anion's p down by up to 0.6 in the five where those were compared, while another choice of orbitals often changes a share by 10 to 60% of itself."}, "notes": ["Our DFT code projects the states on free atoms' orbitals, made orthogonal by Löwdin's method, and our own script averages over energy, so counts and shares are approximate.", "A shell's centre is the mean energy of the middle 80% of its filled states, over all its element's atoms, and its marks are the means around their 10% and 90% points. Its count includes its share of the bonds, so a formally empty shell has one too.", "What a shell has below the lowest energy that is counted, as in the 2s bands of N, O and F, is left out, so its count can be short.", "Energies are from the valence-band top, and states are counted down to −12 eV, or −17 for As 4s. A shell may have gaps between its marks, so its centre is a mean and needn't be a level. Weight in a distant band can pull a mark far out, and the centre too.", "The U lowers the filled states of the shell that it acts on and raises the empty ones, so these figures depend on its size.", "The shares of the highest filled and the lowest empty state are means over any states that are degenerate with them. Those within 0.3 eV can differ, since a flatter band nearby can outweigh that state.", "The rest of the states lies in shells that aren't named, such as most elements' outer s, or in no orbital, as between the atoms. Most metals' empty p shells aren't projected on, so their neighbours' counts and shares take in part of that weight.", "The remaining notes are on the crystal's structure and ground state.", "In our tests on oxides, the gap in r²SCAN with a U missed measured ones by 0.5 eV on average, and was about as often too wide as too narrow.", "r²SCAN+U can choose the wrong magnetic order, or give one to a crystal that really has none."], "caution": "The crystal's structure or ground state is in some doubt; see the notes after the results.", "structure": {"cell": {"a": 5.233, "c": 7.803}, "sites": [["Fe", "2a", 0, 0, 0], ["As", "2c", 0, 0.5, 0.25], ["O", "8g", 0.1341, 0.2696, 0.1294]], "relaxed_in": "r²SCAN+U (U = 2.5 eV on Fe)", "starting_structure": "a calculated one from the Alexandria database"}, "values": {"filled_shells": {"Fe 3d": {"electrons_per_atom": 5.7, "centre_eV": -4.85, "lower_mark_eV": -6.7, "upper_mark_eV": -1.1}, "As 4s": {"electrons_per_atom": 0.5, "centre_eV": -8.49, "lower_mark_eV": -8.7, "upper_mark_eV": -6.1}, "As 4p": {"electrons_per_atom": 1.1, "centre_eV": -4.39, "lower_mark_eV": -6.2, "upper_mark_eV": -1.9}, "O 2p": {"electrons_per_atom": 5.0, "centre_eV": -2.11, "lower_mark_eV": -6.0, "upper_mark_eV": -0.3}}, "shares_within_0.3_eV_of_the_valence_band_top_percent": {"O 2p": 87, "Fe 3d": 11, "the rest": 2}, "shares_within_0.3_eV_of_the_conduction_band_bottom_percent": {"Fe 3d": 86, "O 2p": 10, "As 4p": 1, "As 4s": 1, "the rest": 2}, "shares_of_the_highest_filled_state_percent": {"O 2p": 87, "Fe 3d": 11, "As 4p": 1, "the rest": 2}, "shares_of_the_lowest_empty_state_percent": {"Fe 3d": 87, "O 2p": 5, "As 4s": 4, "As 4p": 1, "the rest": 3}}, "ground_state": {"method": "r²SCAN+U", "program": "our DFT code", "energy_above_hull_meV_per_atom": 46, "magnetic_order": "antiferromagnetic"}, "notes_on_the_results": {"notes": ["The remaining notes are on the crystal's structure and ground state.", "The crystal lies 46 meV per atom above another structure of this formula, one from our own calculations in space group Pbcn.", "Another structure of this formula, a measured one (COD 1544550) in space group P2_1/c, lies 44 meV per atom below the crystal."]}, "run_times": {"this_property": ["Our DFT code, r²SCAN+U single point with density of states (12 atoms, 100 k-points, 847-point k-mesh for the density of states, spin-polarised): 39 s on 16 vCPUs (Intel Xeon)."]}}